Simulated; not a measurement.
{"property": "adsorption energy beyond DFT", "adsorbate": "F", "adsorbate_name": "fluorine atom", "adsorbate_formula": "F", "surface": "bare Cu(100)", "series": ["Adsorption of single atoms on bare Cu(100), changing the element", "Adsorption of the radicals CH3, NH2, OH and F on bare Cu(100), changing the element", "Adsorption of F on bare Cu, changing the face"], "definition": "The energy of the slab with one adsorbate, less those of the relaxed clean slab and the free adsorbate, so that a negative one means binding. It has no zero-point, thermal or spin–orbit term.", "slab": "The slab was cut from the bulk crystal, with 4 atomic layers. The lowest 2 are held at the bulk's places. Its cell has 64 Cu, and one adsorbate on one side, which is 0.99 per nm².", "structures": "A value beyond DFT is from single points on r²SCAN+rVV10's lattice and structures, and not at its own minimum. The structure with the adsorbate is the lowest found in which it stays whole, from poses that learned potentials proposed. It is bonded to 2 Cu of the surface.", "methods": {"RPA": "Exact exchange and the RPA's correlation on PBEsol's orbitals, with PAW, cutoffs of 570 eV for the orbitals and 200 eV for the response, and the DFT code's own corrections for that cutoff and for the mesh. It takes the whole slab, without spin, in a cell 20 Å high, with a shifted 2×2 mesh, and the free adsorbate in a box, spin-polarised, with 1 unpaired electron. The slab has Fermi–Dirac smearing of 0.1 eV.", "the functionals": "Plane-wave PAW DFT, with a dipole correction and Gaussian smearing of 0.2 eV, extrapolated to none. r²SCAN+rVV10 relaxed the slabs at a cutoff of 570 eV with a shifted 2×2 mesh, and their energies are single points with a shifted 4×4 mesh. rev-vdW-DF2, vdW-DF2 and RPBE each relaxed the lowest structure and its references again, with no search of its own (so a looser form may be lower in it) and with the slab scaled to its own lattice, at 510 eV (570 for vdW-DF2). The free adsorbate is in a box, at Γ with 0.01 eV of smearing. The DFT code's cutoffs are the middle of a smooth edge, and its single points have its search for lower electronic states. The slab's runs have no spin, and that with the adsorbate was tested for a magnetic state."}, "known_errors": {"beyond DFT": "This sort of face and adsorbate is unchecked against measurements. Against 14 measured energies of H, O, I, CH₃, CO and NO on late transition metals, RPA erred by 0.12 eV (6%) on average, which met our marks; r²SCAN+rVV10 erred by 0.54 eV (27%) in the same cases. In tests of convergence alone, a finer mesh or a higher response cutoff moved the RPA by 0.01 eV (1%) on average.", "the functionals": "Against 21 measured energies of atoms, CH₃, CO and NO on late transition metals, most at a higher coverage than ours, r²SCAN+rVV10 failed our check. It missed them by 0.55 eV on average (23% of their mean), always binding too strongly, and changes between like cases by 0.14 eV (38%). The other methods' errors in the energies were 20% in rev-vdW-DF2, 8% in vdW-DF2 and 8% in RPBE. For CO and NO alone r²SCAN+rVV10's error was 51%, and it put CO on another site on 4 of 5 metals where it is measured on top. None of those adsorbates had F. Against the RPA on its own structures, on Cu, Ru, Mo and TiN, r²SCAN+rVV10 bound molecules more strongly by 0.42 eV on average (44%, in 38 cases), and atoms and radicals by 0.45 eV (12%, in 17). rev-vdW-DF2 did so by 21% and 13%. In 70 random cases, two searches that were at least as thorough as this one differed by over 0.05 eV in five (by up to 1.2 eV, or about 50%), and in a sixth only one of them found a minimum with the molecule whole. So a lower structure is missed in a few per cent or more. In 25 cases, 1.3 to 2 times the area moved the energy by 0.02 eV on average (1%), and 0.19 at most. On ten metallic faces two more held layers moved CO's and O's energies by 0.06 eV on average (2%), and by 0.13 at most."}, "adsorption_energy_eV": {"RPA": -3.55, "r²SCAN+rVV10": -4.21, "rev-vdW-DF2": -4.21, "vdW-DF2": -4.04, "RPBE": -3.81}, "agreement": "All the methods agree on the sign.", "structure": {"about": "In Å, from the slab's nearest atom, with z along the outward normal.", "cell_ang": [[10.07, 0.0, 0.0], [0.0, 10.07, 0.0], [0.0, 0.0, 22.0]], "adsorbate": ["F -1.33 0.00 1.41"], "nearest_atoms_of_the_slab": ["Cu 0.00 0.00 0.00", "Cu -2.67 0.00 0.00", "Cu -0.06 -2.56 -0.12", "Cu -2.60 2.56 -0.12", "Cu -2.61 -2.56 -0.12", "Cu -0.06 2.56 -0.12", "Cu -1.33 -1.24 -1.82", "Cu -1.33 1.24 -1.82", "Cu 2.47 0.00 -0.11", "Cu -5.14 0.00 -0.11"]}, "run_times": ["the RPA on PBEsol's orbitals, in the DFT code, 3 runs (1 to 65 atoms): 12 to 135 s each on one H100."]}